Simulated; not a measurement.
{"formula": "PrB2C2", "space_group": "P4/mbm", "property": "Seebeck coefficient against doping and temperature", "of": {"carriers": "electrons"}, "method": {"name": "Boltzmann equation at a constant relaxation time, on HSE06's bands without spin–orbit coupling, as our own script fitted them to its levels and r²SCAN's", "program": "Our DFT code and BoltzTraP2 26.3.1", "known_error": "In our tests on five undoped semimetals at 300 K, it had the wrong sign in two, and missed the measured coefficients by 8 to 79 μV/K, while it gave another, Fe₂VAl, a false gap of about 1 eV. In later tests with our DFT code on ScAs and WSi₂, whose bands overlap by over 1 eV, it had the right signs, and missed their small coefficients by up to 7 μV/K. Our only test on a doped crystal whose bands overlap by over 0.1 eV in r²SCAN was Cu₃SbSe₄, which is really a semiconductor, and there it missed measured coefficients by up to 370 μV/K. Those tests were with spin–orbit coupling."}, "notes": ["Each mass is that of one parabolic band with as many electrons and the same conductivity or Seebeck coefficient. Those are of the electrons alone, and count the undoped crystal's own among them.", "The values without an axis are for grains of all orientations side by side.", "While one sign of carrier conducts, the coefficient depends on how the relaxation time changes with energy, and not on its length. The second set of values has scattering in proportion to the density of states, which in doped crystals missed measurements by more, nearly always falling short, and sometimes had the wrong sign. Among undoped semimetals it had the measured sign in CoSi, NbP, NbAs, TaAs and ScAs, but on r²SCAN's bands not in Fe₂VAl.", "Doping only moves the Fermi level in the static crystal's bands, which is crude at 10²¹ per cm³. Phonon drag and polarons are left out, and whether the crystal can be so doped or so heated isn't calculated.", "The remaining notes are on the crystal's structure and ground state.", "Pr is calculated as trivalent, with its 4f electrons held in the core, so their moment and levels are left out. Its PAW file is pslibrary's, regenerated with an added f projector that was set by agreement with VASP."], "caution": "Some of these results are doubtful; see the notes after them.", "values": {"seebeck_coefficient_microvolt_per_K": null}, "structure": {"cell": {"a": 5.39, "c": 3.897}, "sites": [["Pr", "2a", 0, 0, 0], ["B", "4h", 0.138, 0.638, 0.5], ["C", "4h", 0.3393, 0.8393, 0.5]], "relaxed_in": "r²SCAN", "starting_structure": "a measured one from the Crystallography Open Database"}, "ground_state": {"method": "r²SCAN", "program": "our DFT code", "energy_above_hull_meV_per_atom": 0, "magnetic_order_without_4f_moments": "none"}, "notes_on_the_results": {"notes": ["The interpolation misses further points by about 24 meV and puts a band edge 66 meV beyond every calculated level, which is more than our check allows. So the figures are only a guide, and aren't counted as this crystal's values.", "The bands are r²SCAN's, corrected by a fit to HSE06's own levels at 64 k-points. Near the edges the fit misses a point that is left out of it by about 2 meV, on average.", "The bands have an overlap of 2.08 eV, against an overlap of 1.84 eV in r²SCAN. A narrow gap or an overlap can change much with the method, and these results with it. The 4f electrons of Pr are held in the core. That leaves out their moments, which would scatter the carriers, and their levels, which may lie in the gap and trap them.", "Within 0.3 eV of their bottom, the conduction bands have minima at R (2 valleys). Valleys with a barrier of under 15 meV between them count as one.", "These bands leave out spin–orbit coupling, which our DFT code can't give with the PAW files that we made to hold 4f in the core. It would change the coefficient wherever it splits or moves a band's edge. In VASP's r²SCAN, the bands have an overlap of 1.84 eV with it, and an overlap of 1.82 eV without.", "BoltzTraP2 interpolated the bands from 769 k-points that symmetry leaves distinct, and misses further points in and around the overlap by about 24 meV.", "If the real crystal has a gap, even HSE06 may leave it too narrow or closed, since the structure was relaxed without one, which can move the bonds that set it.", "The undoped crystal's own electrons and holes change the coefficient by 10 μV/K or more up to 10²¹ per cm³ at 300 K, up to 10²¹ at 600 K and up to 10²¹ at 900 K, and the second set's often at heavier doping and lower temperature too. Those values hang on the overlap, and on giving electrons and holes the same relaxation time.", "The undoped values hang on the overlap, and the coefficient above all on the assumption that electrons and holes have the same relaxation time. At 300, 600 and 900 K the two sets disagree even in its sign, so the bands alone don't settle it.", "The highest power factor is sought among the dopings of 10¹⁷ to 10²¹ per cm³ that give the coefficient the carriers' own sign, and leave the Fermi level within 0.5 eV of the overlap. At 300, 600 and 900 K it is still rising at one of those limits. At 300, 600 and 900 K its coefficient is under 100 μV/K in size, so the carriers' own conduction of heat would leave a poor thermoelectric."]}, "run_times": {"this_property": ["Our DFT code, r²SCAN single point with band energies, 4 runs (10 atoms, 448 k-points): from 7 s (bands at 16 k-points) to 11 s (bands at 69 k-points) on 4 vCPUs (Intel Xeon), summing to 36 s.", "Our DFT code, r²SCAN single point with band energies, 3 runs (10 atoms, 448 k-points): from 5 s (bands at 261 k-points) to 8 s (bands at 228 k-points) on 16 vCPUs (Intel Xeon), summing to 20 s.", "Gaussian-process model of a hybrid's correction to the bands, 3 runs: 1 s each on 4 vCPUs (Intel Xeon), summing to 3 s.", "Our DFT code, HSE06 single point with band energies, 2 runs (10 atoms, 64 k-points, light settings): 98 s (bands at 20 k-points) and 2.2 min (bands at 28 k-points) on 16 vCPUs (Intel Xeon).", "BoltzTraP2, band interpolation and Boltzmann transport (10 atoms, 9 bands, 769 irreducible k-points): 23 s on 4 vCPUs (Intel Xeon).", "BoltzTraP2, band interpolation and search for valleys (10 atoms, 9 bands, 769 irreducible k-points): 20 s on 4 vCPUs (Intel Xeon).", "Together these used 73 vCPU-minutes."]}}